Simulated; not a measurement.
{"material": "amorphous Sc₀.₆Si₀.₄O₁.₀₃N₀.₄₄ on GaN", "family": "amorphous insulators on GaN and silicon carbide", "design": {"channel": "GaN", "host": "Sc", "guest": "Si", "share": 0.4, "nitrogen": 0.3}, "what": "one cell of amorphous Sc₀.₆Si₀.₄O₁.₀₃N₀.₄₄", "formula": "Sc27N19O48Si18", "method": "Quenched from the melt with the learned potential PET-MAD, which also gave the vibrations, and relaxed with its cell in r²SCAN (our DFT code). The gap with vibrations is from one snapshot, so its difference from the gap at rest is noisy. A gap is at Γ. It passes over one filled level for every 20 anions, and up to as many empty ones that are spread over fewer than ten atoms. The optical permittivity is from r²SCAN in VASP.", "check_against_measurements": {"summary": "Barriers for holes were compared with 18 photoemission values from three groups, mostly of simple oxides on GaN. A change of insulator within one group's values was 0.63 eV off, against 1.03 eV for predicting no change, but among the metal oxides alone it was hardly better than predicting no change. Barriers for electrons failed the same check (1.6 eV off, no better than no change), and oxynitrides, the interface's own dipole and the other properties are unchecked.", "properties": {"barrier for holes": {"bar": "missed, with an error in a change of 0.63 eV, where 0.5 was allowed and predicting no change gives 1.03", "least_change_taken_as_resolved": "0.65 eV"}}, "failed": {"barrier for electrons": "an error in a change of 1.63 eV, against a bar of 0.50 and 1.60 for predicting no change"}}, "known_limit": "Against 12 measured cases on GaN and SiC, ten of this method's conduction edges were within about 0.8 eV, as often high as low. MgO's was about 3 eV too low, and that of an oxide of Al and Ti 1.5 eV too high. So a change in the barrier for electrons between insulators was no better than predicting none.", "caveats": ["By our own rule, a cell is partly crystallised if its cations' strongest Bragg peak is over half a perfect crystal's. Glassy ones have 0.15 to 0.4 of it, and some lie between.", "The hybrid's gaps of these glasses can miss those of real films by about 2 eV either way. Silica's is 9.9 eV against a measured 8.9 (Afanas'ev and Stesmans, 2000), and MgO's barriers on GaN are 2.3 eV for holes and 0.1 for electrons, against a measured 1.2 and 2.8 (Supardan and colleagues, 2019)."], "quench_ps": 13.8, "partly_crystallised": false, "density_g_cm3": 3.345, "optical_permittivity_zz": 4.041, "gap_ev": {"r2scan": 3.682, "hse06": 4.76, "dielectric_dependent_pbe0": 5.495, "dielectric_dependent_pbe0_with_vibrations": 5.197}, "cations": {"Sc": {"anions_around": 5.926, "median_bond_angstrom": 2.144}, "Si": {"anions_around": 4.0, "median_bond_angstrom": 1.674}}, "largest_force_left_ev_angstrom": 0.05, "structure_from_learned_potential": {"lattice_angstrom": [[11.144, 0.0, 0.0], [0.0, 11.144, 0.0], [0.0, 0.0, 11.144]], "sites_fractional": [["O", 0.5088, 0.3412, 0.1288], ["O", 0.7589, 0.1732, 0.3306], ["O", 0.4294, 0.8114, 0.4657], ["N", 0.3968, 0.6151, 0.1857], ["Sc", 0.7184, 0.7568, 0.7113], ["Sc", 0.4007, 0.802, 0.0725], ["Sc", 0.8126, 0.0818, 0.7482], ["Sc", 0.8474, 0.4228, 0.8212], ["N", 0.6234, 0.5439, 0.1052], ["O", 0.1311, 0.0771, 0.5844], ["N", 0.228, 0.181, 0.7927], ["Sc", 0.1746, 0.4969, 0.5969], ["Si", 0.3587, 0.8754, 0.3517], ["N", 0.7787, 0.915, 0.8531], ["O", 0.3394, 0.3023, 0.9701], ["Si", 0.9353, 0.9047, 0.8769], ["Sc", 0.5723, 0.446, 0.7337], ["O", 0.7088, 0.01, 0.1486], ["N", 0.9908, 0.9681, 0.0085], ["Sc", 0.1202, 0.2406, 0.167], ["O", 0.0731, 0.9466, 0.2259], ["Sc", 0.8953, 0.007, 0.2014], ["O", 0.7353, 0.8679, 0.5629], ["Sc", 0.8985, 0.8015, 0.4863], ["O", 0.7466, 0.4292, 0.6766], ["O", 0.2412, 0.7948, 0.3248], ["Sc", 0.382, 0.1186, 0.0309], ["Si", 0.3117, 0.303, 0.828], ["O", 0.4499, 0.9589, 0.9815], ["O", 0.8476, 0.6712, 0.1274], ["O", 0.6213, 0.9875, 0.3864], ["O", 0.9268, 0.026, 0.3933], ["O", 0.4373, 0.7904, 0.6923], ["Sc", 0.8348, 0.3332, 0.2964], ["O", 0.3548, 0.1418, 0.5933], ["N", 0.8754, 0.6839, 0.6295], ["N", 0.0109, 0.5152, 0.7677], ["O", 0.4435, 0.5699, 0.7335], ["O", 0.6038, 0.1519, 0.0003], ["Sc", 0.78, 0.5424, 0.5398], ["Si", 0.6726, 0.2309, 0.8945], ["Si", 0.5722, 0.3834, 0.4218], ["O", 0.065, 0.2816, 0.9969], ["Si", 0.0876, 0.9515, 0.657], ["O", 0.5184, 0.5016, 0.3523], ["N", 0.3107, 0.0069, 0.4062], ["O", 0.7163, 0.4079, 0.4127], ["O", 0.5425, 0.0091, 0.6054], ["Si", 0.1252, 0.954, 0.0877], ["O", 0.1423, 0.2033, 0.359], ["Si", 0.9394, 0.6552, 0.7661], ["Sc", 0.8942, 0.2931, 0.0445], ["Si", 0.6259, 0.4008, 0.0638], ["O", 0.9356, 0.2572, 0.456], ["N", 0.006, 0.7685, 0.8473], ["O", 0.5208, 0.2564, 0.3702], ["O", 0.6487, 0.6838, 0.2859], ["Si", 0.0026, 0.527, 0.3229], ["Sc", 0.3726, 0.9448, 0.5916], ["O", 0.2019, 0.6382, 0.7548], ["Si", 0.0832, 0.3042, 0.4542], ["Sc", 0.6355, 0.9611, 0.98], ["O", 0.8082, 0.6296, 0.8394], ["Sc", 0.6321, 0.877, 0.2498], ["O", 0.7277, 0.3178, 0.1411], ["N", 0.6401, 0.3816, 0.911], ["O", 0.6113, 0.8035, 0.071], ["Si", 0.2196, 0.1822, 0.641], ["O", 0.6309, 0.1614, 0.7721], ["N", 0.9913, 0.0069, 0.7656], ["N", 0.1713, 0.3093, 0.5774], ["Sc", 0.5231, 0.1962, 0.6309], ["Sc", 0.4527, 0.6564, 0.5586], ["O", 0.2183, 0.9095, 0.719], ["O", 0.6311, 0.628, 0.5903], ["Sc", 0.999, 0.5572, 0.0815], ["O", 0.2363, 0.4236, 0.7902], ["O", 0.3673, 0.717, 0.9136], ["O", 0.8795, 0.4637, 0.9908], ["Sc", 0.3536, 0.4295, 0.1036], ["Sc", 0.6113, 0.1718, 0.2074], ["Si", 0.1468, 0.5291, 0.8389], ["Sc", 0.2579, 0.6225, 0.319], ["Sc", 0.1182, 0.9849, 0.4025], ["Sc", 0.3473, 0.1804, 0.3373], ["N", 0.0561, 0.8668, 0.5359], ["N", 0.0716, 0.4584, 0.4387], ["N", 0.9702, 0.4228, 0.2124], ["Si", 0.8028, 0.6896, 0.2653], ["Sc", 0.0879, 0.1284, 0.9098], ["O", 0.3009, 0.5789, 0.4948], ["N", 0.8283, 0.2245, 0.8791], ["Sc", 0.7096, 0.6666, 0.9962], ["N", 0.199, 0.0885, 0.0679], ["N", 0.8789, 0.6127, 0.3723], ["O", 0.44, 0.3081, 0.7566], ["O", 0.0934, 0.6142, 0.2443], ["Sc", 0.1972, 0.7866, 0.8546], ["Si", 0.8455, 0.1358, 0.4441], ["O", 0.274, 0.3313, 0.2189], ["O", 0.4478, 0.8708, 0.2369], ["O", 0.5347, 0.3756, 0.5624], ["Si", 0.6636, 0.99, 0.5241], ["O", 0.2122, 0.8431, 0.0414], ["O", 0.5953, 0.7068, 0.8476], ["Si", 0.5415, 0.5862, 0.2281], ["Si", 0.4574, 0.6978, 0.8035], ["O", 0.1552, 0.545, 0.9826], ["O", 0.4391, 0.117, 0.1984], ["O", 0.942, 0.1795, 0.1817], ["O", 0.817, 0.8329, 0.2963], ["N", 0.758, 0.1067, 0.5632]]}, "structure_after_r2scan": {"lattice_angstrom": [[10.966, 0.097, 0.11], [0.097, 11.179, -0.053], [0.11, -0.053, 11.151]], "sites_fractional": [["O", 0.4952, 0.3441, 0.13], ["O", 0.7703, 0.1538, 0.3239], ["O", 0.4313, 0.7811, 0.4742], ["N", 0.399, 0.6192, 0.1843], ["Sc", 0.7019, 0.7465, 0.7078], ["Sc", 0.4052, 0.8047, 0.0691], ["Sc", 0.8139, 0.0827, 0.7466], ["Sc", 0.8565, 0.4211, 0.8215], ["N", 0.6308, 0.536, 0.1166], ["O", 0.1403, 0.0723, 0.5818], ["N", 0.2373, 0.1802, 0.7836], ["Sc", 0.1612, 0.4965, 0.596], ["Si", 0.3592, 0.8488, 0.3626], ["N", 0.7785, 0.924, 0.8506], ["O", 0.3323, 0.303, 0.9703], ["Si", 0.9357, 0.9112, 0.8784], ["Sc", 0.5806, 0.4622, 0.7432], ["O", 0.7054, 0.0104, 0.147], ["N", 0.9904, 0.9757, 0.0096], ["Sc", 0.1287, 0.2645, 0.162], ["O", 0.0773, 0.9487, 0.2235], ["Sc", 0.8964, 0.0161, 0.2049], ["O", 0.7202, 0.8647, 0.5634], ["Sc", 0.891, 0.8023, 0.4903], ["O", 0.7537, 0.4252, 0.6806], ["O", 0.2346, 0.7785, 0.3386], ["Sc", 0.3875, 0.1266, 0.0384], ["Si", 0.3129, 0.3033, 0.8271], ["O", 0.4502, 0.9636, 0.9894], ["O", 0.8467, 0.6758, 0.1284], ["O", 0.6095, 0.9891, 0.3888], ["O", 0.938, 0.0144, 0.395], ["O", 0.4864, 0.7997, 0.7124], ["Sc", 0.8421, 0.3197, 0.2942], ["O", 0.3519, 0.1812, 0.5626], ["N", 0.8727, 0.6854, 0.6302], ["N", 0.0132, 0.5222, 0.7662], ["O", 0.4265, 0.5721, 0.709], ["O", 0.5998, 0.1541, 0.9967], ["Sc", 0.7938, 0.5359, 0.5416], ["Si", 0.6731, 0.2339, 0.8938], ["Si", 0.5786, 0.3846, 0.4233], ["O", 0.066, 0.2922, 0.9909], ["Si", 0.0939, 0.9521, 0.6588], ["O", 0.5226, 0.5083, 0.3601], ["N", 0.3159, 0.9809, 0.4263], ["O", 0.7246, 0.402, 0.4128], ["O", 0.533, 0.0221, 0.6074], ["Si", 0.1273, 0.9634, 0.0855], ["O", 0.1681, 0.228, 0.3536], ["Si", 0.9383, 0.6622, 0.7665], ["Sc", 0.8939, 0.3002, 0.0453], ["Si", 0.6201, 0.3955, 0.0703], ["O", 0.94, 0.2455, 0.4481], ["N", 0.005, 0.7732, 0.8487], ["O", 0.5303, 0.2567, 0.3764], ["O", 0.643, 0.6919, 0.2835], ["Si", 0.99, 0.5304, 0.322], ["Sc", 0.3855, 0.9169, 0.6038], ["O", 0.2034, 0.6427, 0.7518], ["Si", 0.0807, 0.3071, 0.452], ["Sc", 0.6381, 0.9634, 0.9806], ["O", 0.8082, 0.6358, 0.8397], ["Sc", 0.6276, 0.881, 0.2486], ["O", 0.7227, 0.3091, 0.1451], ["N", 0.6394, 0.3831, 0.9168], ["O", 0.6096, 0.7984, 0.0593], ["Si", 0.2169, 0.1877, 0.6335], ["O", 0.6363, 0.1702, 0.7675], ["N", 0.9984, 0.011, 0.7692], ["N", 0.143, 0.3111, 0.5873], ["Sc", 0.5213, 0.2111, 0.6303], ["Sc", 0.4584, 0.6088, 0.5322], ["O", 0.2273, 0.9037, 0.7184], ["O", 0.6372, 0.6154, 0.5911], ["Sc", 0.9996, 0.5628, 0.0814], ["O", 0.2359, 0.4236, 0.7888], ["O", 0.3699, 0.7144, 0.9099], ["O", 0.876, 0.4716, 0.9912], ["Sc", 0.3489, 0.4562, 0.0817], ["Sc", 0.6086, 0.1702, 0.2129], ["Si", 0.1501, 0.5349, 0.8356], ["Sc", 0.2495, 0.5936, 0.307], ["Sc", 0.1256, 0.946, 0.4023], ["Sc", 0.3531, 0.1529, 0.373], ["N", 0.0517, 0.8602, 0.5475], ["N", 0.0516, 0.4592, 0.4402], ["N", 0.9613, 0.4272, 0.2094], ["Si", 0.7988, 0.6967, 0.2661], ["Sc", 0.0911, 0.1346, 0.908], ["O", 0.2919, 0.5559, 0.4821], ["N", 0.8326, 0.2263, 0.8812], ["Sc", 0.7111, 0.6514, 0.9984], ["N", 0.1991, 0.0981, 0.0653], ["N", 0.8696, 0.6209, 0.3749], ["O", 0.4454, 0.3171, 0.7599], ["O", 0.0788, 0.6203, 0.2448], ["Sc", 0.1958, 0.7874, 0.8584], ["Si", 0.8521, 0.1241, 0.4427], ["O", 0.2354, 0.4164, 0.2009], ["O", 0.4434, 0.8597, 0.2423], ["O", 0.5342, 0.3924, 0.5627], ["Si", 0.6563, 0.9914, 0.5252], ["O", 0.2161, 0.8512, 0.0378], ["O", 0.5894, 0.6382, 0.8441], ["Si", 0.5421, 0.5888, 0.2301], ["Si", 0.4575, 0.6854, 0.7963], ["O", 0.1616, 0.5565, 0.9784], ["O", 0.4336, 0.1194, 0.2106], ["O", 0.953, 0.1892, 0.1825], ["O", 0.8118, 0.8397, 0.2961], ["N", 0.7593, 0.1004, 0.5602]]}, "run_times": ["r²SCAN and HSE06 on the channel's crystal in our DFT code (4 atoms): 11 s on 16 vCPUs (Intel Xeon).", "melt, quench and vibrations of the glass with PET-MAD, 6 runs (112 atoms): 1,580 to 2,376 s each on 4 vCPUs (AMD EPYC, Intel Xeon).", "r²SCAN relaxation of the glass in our DFT code, 6 runs (112 atoms): 109 to 357 s each on 16 vCPUs (AMD EPYC, Intel Xeon).", "levels of the glass in our DFT code, once with HSE06 and twice with dielectric-dependent PBE0, 6 runs (112 atoms): 243 to 431 s each on 16 vCPUs (AMD EPYC, Intel Xeon).", "melt and quench of the insulator on the channel with PET-MAD, 10 runs (300 atoms): 1,520 to 2,464 s each on 16 vCPUs (AMD EPYC).", "r²SCAN relaxation of the stack in our DFT code, 10 runs (390 atoms): 380 to 818 s each on 16 vCPUs (AMD EPYC, Intel Xeon)."]}